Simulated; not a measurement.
{"material": "amorphous Co₈₂B₁₂Si₆", "nominal_atomic_percent": {"B": 12.0, "Co": 82.0, "Si": 6.0}, "how_its_cells_were_made": "The learned potential PET-OMat-S 1.0 cooled 4 melts of about 100 atoms (starting temperature 2500 to 2700 K) at 68 to 73 K/ps, with its pressure corrected to DFT's, to 45% of their starting temperature, and then to 300 K in a few ps. VASP, in r²SCAN at one k-point, with collinear spin from a ferromagnetic start, then relaxed each glass's atoms and volume at 0 K. So fast a quench leaves more disorder than a real glass has, and the composition may really crystallise or unmix.", "cell": "Number 3 of 4. One cell's values scatter about the glass's.", "atoms_in_the_cell": {"B": 12, "Co": 82, "Si": 6}, "structure": {"method": "A learned potential's quench, relaxed in r²SCAN by VASP.", "cubic_cell_side_angstrom": 10.093, "positions_angstrom": {"B": [[3.24, 7.38, 6.05], [4.97, 10.01, 5.15], [8.62, 9.34, 8.6], [4.46, 8.76, 9.2], [7.75, 8.49, 4.37], [2.06, 9.82, 7.6], [10.08, 4.78, 9.38], [5.18, 3.45, 5.61], [3.28, 3.51, 1.45], [2.24, 0.8, 4.6], [9.17, 6.38, 9.19], [9.24, 0.3, 7.26]], "Co": [[7.23, 3.41, 6.53], [0.39, 0.24, 10.03], [8.17, 0.52, 2.91], [1.81, 3.63, 8.43], [6.17, 9.38, 3.44], [5.6, 4.7, 7.64], [2.05, 0.09, 1.86], [0.73, 0.0, 6.04], [0.47, 8.73, 8.2], [7.93, 2.63, 1.78], [2.58, 6.55, 4.4], [4.22, 5.32, 1.08], [1.29, 8.12, 0.54], [4.45, 8.05, 4.51], [8.25, 7.38, 2.58], [2.01, 4.82, 0.3], [8.01, 4.86, 8.36], [2.2, 4.92, 2.67], [1.15, 7.74, 6.04], [7.41, 6.66, 0.35], [5.13, 7.26, 6.97], [4.51, 9.35, 1.18], [8.85, 8.49, 6.46], [3.98, 1.85, 5.22], [7.17, 0.17, 7.63], [0.32, 3.88, 1.67], [8.21, 0.68, 0.01], [2.92, 8.0, 7.91], [3.85, 0.15, 3.43], [5.82, 1.84, 3.39], [8.33, 4.55, 0.61], [6.34, 1.37, 5.6], [5.35, 6.83, 9.2], [8.39, 2.05, 7.94], [3.02, 7.78, 2.32], [8.11, 2.59, 4.1], [6.25, 0.91, 1.33], [9.95, 3.86, 7.4], [7.11, 6.03, 6.32], [3.13, 1.52, 7.84], [0.62, 7.06, 2.96], [3.1, 9.55, 5.88], [3.58, 3.7, 6.96], [9.03, 8.27, 0.07], [4.38, 3.72, 3.32], [6.43, 8.98, 9.48], [9.63, 6.24, 7.11], [2.15, 5.61, 6.7], [5.61, 3.2, 1.37], [0.75, 1.38, 8.06], [6.79, 2.61, 9.48], [8.81, 4.5, 5.39], [7.63, 7.47, 8.12], [3.9, 1.56, 1.4], [3.35, 7.32, 0.09], [2.3, 2.3, 3.08], [0.0, 1.63, 1.77], [1.2, 6.41, 8.82], [6.56, 4.4, 4.42], [5.01, 0.94, 9.42], [8.83, 6.79, 4.82], [6.46, 8.77, 5.88], [6.48, 6.85, 4.16], [4.09, 3.31, 9.49], [1.85, 8.92, 3.95], [2.77, 9.9, 9.56], [8.3, 0.31, 5.27], [5.6, 7.39, 1.76], [10.04, 6.17, 0.99], [1.94, 2.16, 0.24], [4.83, 9.76, 7.45], [1.71, 2.3, 5.92], [6.56, 5.16, 2.21], [5.38, 2.23, 7.49], [8.78, 5.05, 3.04], [0.4, 3.42, 4.0], [9.7, 8.83, 4.21], [9.49, 2.15, 5.91], [0.33, 0.99, 3.93], [4.58, 5.5, 5.48], [9.62, 2.76, 9.74], [9.93, 9.3, 2.02]], "Si": [[7.31, 9.01, 1.42], [6.1, 4.8, 9.88], [2.68, 4.07, 4.83], [3.51, 5.52, 8.6], [4.47, 6.01, 3.23], [0.63, 5.59, 4.85]]}}, "density": {"method": "The volume that VASP's r²SCAN gave after the learned potential's quench.", "known_error": "Against 31 measured amorphous metals it was 3% high on average, and its root-mean-square error in a change was 9%.", "g_per_cm3": 8.29}}